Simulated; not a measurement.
{"formula": "La2Pd3Si5", "space_group": "Ibam", "property": "optical response and colour of a metal", "method": {"name": "r²SCAN", "program": "dft", "known_error": "In our tests on 21 metals, its reflectance near 633 nm missed the measured one by 4 percentage points in the median, but by 19 to 28 in copper, TiN and AuAl₂, and in an earlier test by 38 in VN."}, "notes": ["The spectrum is that of independent particles, without local fields or spin–orbit coupling. The free electrons' damping isn't calculated, but taken as 0.1 eV. The transitions between bands are smeared by 0.1 eV, and their lifetimes, which would smooth peaks and dips, are left out.", "A reflectance is a flat surface's at normal incidence, and the colour is that of its mirror reflection in daylight. They and ε are means over polarisations. The film is free-standing and has that mean ε, and the sunlight is AM1.5G. The sphere is far smaller than the wavelength, and a value for a range is a mean over photon energy.", "r²SCAN misplaces the f levels of La, so the transitions from or to them are unreliable.", "The lowest plasmon is taken as the first energy at which ε₁ rises through zero with an ε₂ under 2, or under 5 if that zero is sharp. The strongest peak of energy loss can lie far higher. Over 8 eV ε₁ often grazes zero, so the plasmon can be many eV wide, and another zero could have counted. Its energy hasn't been tested against measurement."], "structure": {"cell": {"a": 10.054, "b": 11.923, "c": 6.04}, "sites": [["La", "8j", 0.2355, 0.3725, 0], ["Pd", "4a", 0, 0, 0.25], ["Pd", "8j", 0.1092, 0.6365, 0], ["Si", "4b", 0.5, 0, 0.25], ["Si", "8g", 0, 0.2279, 0.25], ["Si", "8j", 0.1449, 0.1159, 0]], "relaxed_in": "r²SCAN", "starting_structure": "a calculated one from the Alexandria database"}, "values": {"unscreened_plasma_energy_of_free_electrons_eV": 3.34, "least_unscreened_plasma_energy_over_polarisations_eV": 2.44, "polarisation_of_plasmon_and_onset": "along c", "lowest_plasmon_eV": 15.23, "interband_onset_eV": null, "reflectance_percent": {"450 nm": 47, "550 nm": 49, "633 nm": 50, "650 nm": 50}, "permittivity_at_633_nm": {"ε1": 2.2, "ε2": 18}, "interband_ε2": {"0.5 eV": 68, "0.75 eV": 48, "1 eV": 32, "1.25 eV": 21, "1.5 eV": 20, "2 eV": 18, "3 eV": 14, "5 eV": 8.4}, "colour_CIELAB": {"L*": 76, "a*": 0, "b*": 2, "C*": 2}, "sunlight_absorbed_by_an_opaque_piece_percent": 45, "daylight_through_a_10_nm_film_percent": 26, "width_of_hyperbolic_range_eV": 0.0, "absorption_of_a_small_sphere_in_water_um2_per_um3": {"400 to 700 nm": 15, "700 to 1350 nm": 6.3}, "mean_interband_ε2_from_800_to_2500_nm": 35}, "ground_state": {"method": "r²SCAN", "program": "dft", "energy_above_hull_meV_per_atom": 0, "magnetic_order": "none"}, "notes_on_the_results": {"notes": ["The free electrons' plasma energy is 3.34 eV (2.4 along a, 3.2 along b and 4.1 along c). The plasmon is given for light polarised along c, where the crystal conducts best. That polarisation's ε₁ first rises through zero at 1.58 eV, but with an ε₂ of 18 that is too damped to count as a plasmon. The lowest zero that is sharp, or has little loss, is the plasmon at 15.23 eV.", "For light polarised along c, the ε₂ of the transitions between bands is already over 1 at 0.3 eV, the lowest energy that is looked at, so no onset is given. A clear window, in which it stays under 1 just above the plasmon, is looked for only where the plasmon lies under 5 eV.", "At 633 nm, by axis, ε is 4.1 + 17i along a, −0.18 + 18i along b and 2.8 + 19i along c. Depending on the polarisation, it reflects 48% along a, 52% along b and 51% along c, a contrast of 4 points.", "The absorption of a small sphere of it in water has no strong, clear peak between 0.5 and 5 eV, but rises to 57 μm² per μm³ by 5 eV. The sphere's plasmon needs ε₁ near −3.5 and a small ε₂.", "From 2.86 eV to 4.28 eV, ε₁ is negative for one polarisation and positive for another, and that is the widest of several such stretches. But to count as hyperbolic it has to be larger in size than ε₂ in both, and no such range is 0.05 eV wide. Within that stretch it comes nearest at 3.40 eV, where ε is 2.9 + 12i along a, −0.23 + 12i along b and −3.4 + 11i along c."]}, "run_times": {"this_property": ["r²SCAN single point with independent-particle optics (20 atoms, 192 k-points, 96-point k-mesh for the optics, 282 bands, k·p interpolation between the k-points): 90 s on 16 vCPUs (AMD EPYC)."]}}